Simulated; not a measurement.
{"formula": "Fe2CoAl8", "space_group": "C2/m", "property": "magnetic moments under pressure", "method": {"name": "r²SCAN, from cells of slightly less and more volume with the shape and atoms relaxed, at 0 K", "program": "dft", "known_error": "In our tests of r²SCAN on three strongly magnetic metals, the net moment's fall with pressure was within 12% of the measured one in two of them, but three times too small in YFe₂, and in 29 crystals whose d ln m/d ln V was 1 or more, another meta-GGA found no magnetic order in half, and typically differed by a factor of two in the rest."}, "notes": ["The remaining notes are on the crystal's structure and ground state.", "r²SCAN puts the magnetic metals Cr, Fe and Co too low in energy beside many of their compounds, so one that has been made can seem unstable, most of all where that element is among its competing phases.", "r²SCAN can give a metal moments that are too large, or that the real one lacks, and can choose the wrong order."], "caution": "The crystal's structure or ground state is in some doubt; see the notes after the results.", "structure": {"cell": {"a": 16.324, "b": 4.071, "c": 4.935, "beta": 106.57}, "sites": [["Fe", "4i", 0.3078, 0, 0.2054], ["Co", "2a", 0, 0, 0], ["Al", "4i", 0.0865, 0, 0.4756], ["Al", "4i", 0.1517, 0, 0.0218], ["Al", "4i", 0.2624, 0, 0.6711], ["Al", "4i", 0.4559, 0, 0.1814]], "relaxed_in": "r²SCAN", "starting_structure": "a calculated one from the Alexandria database"}, "values": {"log_moment_slope_with_log_volume": 4.0, "hydrostatic_bulk_modulus_GPa": 108}, "ground_state": {"method": "r²SCAN", "program": "dft", "energy_above_hull_meV_per_atom": 102, "magnetic_order": "antiferromagnetic"}, "notes_on_the_results": {"notes": ["With 2% less and more volume (steps of 0.02 in ln V), and the shape and atoms relaxed, in the same magnetic order, the pressure changes by +2.26 and −2.07 GPa, which is a bulk modulus of 108 GPa. Each 1% of volume changes a by 0.37%, b by 0.31% and c by 0.30%, and the angles too.", "The integral of the spin density's size, which is 0.32 μB per atom, changes by −8.28% when squeezed and by +7.72% when stretched, so d ln m/d ln V is 4.00.", "The remaining notes are on the crystal's structure and ground state.", "In its magnetic order, a distortion strains the crystal by up to 0.5% and shifts atoms by up to 0.03 Å, which is averaged out in the structure that is given."]}, "run_times": {"this_property": ["r²SCAN relaxation in a fixed cell, 9 runs (22 atoms, 320 k-points, spin-polarised): from 72 s to 2.4 min (both of those: 2 steps) on 16 vCPUs (AMD EPYC), summing to 17 min."]}}